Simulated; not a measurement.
{"formula": "La3AsSe6", "space_group": "Cmc2_1", "property": "refractive index and optical absorption", "method": {"name": "r²SCAN+rVV10 by independent particles, moved to HSE06's gap, without excitons, local fields, phonons or spin–orbit coupling", "program": "dft", "known_error": "In our tests on 54 crystals with direct gaps over 1.2 eV, it missed the refractive index measured below the gap by 3% on average, while Abbe numbers were about a quarter too high, and absorption near the edge was often only half the measured."}, "notes": ["Local fields, which are strong in a molecule or a molecular ion, would lower the index most along its bonds, and can halve the birefringence. r²SCAN+rVV10 misplaces the f levels of La, so the transitions from or to them are unreliable.", "The onsets share the error of HSE06's gap. In our tests on 150 semiconductors to which it gave 1 to 4 eV, HSE06 missed the measured gap by 0.3 eV on average, and was up to about 1 eV too narrow in ionic ones.", "Coordinates of k are in the reciprocal axes of the conventional cell.", "The remaining notes are on the crystal's structure and ground state.", "The gap in r²SCAN+rVV10 is typically 20 to 30% too narrow, by our tests."], "structure": {"cell": {"a": 11.46, "b": 14.2, "c": 7.429}, "sites": [["La", "4a", 0, 0.1032, 0], ["La", "8b", 0.1857, 0.3997, 0.0749], ["As", "4a", 0, 0.3184, 0.6404], ["Se", "4a", 0, 0.2779, 0.2288], ["Se", "4a", 0, 0.4749, 0.8048], ["Se", "8b", 0.1617, 0.0242, 0.2876], ["Se", "8b", 0.1635, 0.2428, 0.7862]], "relaxed_in": "r²SCAN+rVV10", "starting_structure": "a calculated one from the Alexandria database"}, "values": {"refractive_index_at_long_wavelengths": 2.71, "electronic_permittivity": 7.37, "refractive_index_at_589_nm": 3.13, "refractive_index_at_589_nm_by_polarisation": {"along a": 3.03, "along b": 3.08, "along c": 3.29}, "birefringence_at_long_wavelengths": 0.045, "birefringence_at_589_nm": 0.253, "abbe_number": null, "onset_of_direct_absorption_at_1_per_μm_eV": 2.27, "onset_above_band_gap_eV": 0.22, "onset_of_direct_absorption_at_10_per_μm_eV": 2.52, "direct_absorption_at_589_nm_per_μm": 0, "efficiency_of_an_ideal_solar_cell_0.5_μm_thick_by_direct_absorption_percent": 14.9}, "ground_state": {"method": "r²SCAN+rVV10", "program": "dft", "energy_above_hull_meV_per_atom": 101, "magnetic_order": "none"}, "notes_on_the_results": {"notes": ["Every transition is moved up by 0.41 eV, which makes the least direct gap 2.27 eV, as in HSE06. The band gap in HSE06 is 2.04 eV, and without phonons nothing is absorbed between the two.", "The transition across r²SCAN+rVV10's least direct gap, at a point near k = (0, 0.44, 0.22), is weak: its Kane energy 2|p|²/m is 0.29 eV, as a mean over polarisations (0.00 along a, 0.02 along b and 0.85 along c). The first transition at that point whose mean Kane energy is 1 eV or more lies 1.23 eV higher.", "Some polarisation reaches 1 per μm at 2.27 eV, and at 2.40 eV all of them do, a spread of 0.14 eV. By axis, it is first reached at 2.40 eV along a, 2.28 eV along b and 2.27 eV along c.", "Up to 9 eV, the mean ε₂, smoothed by 0.1 eV, has peaks of 5.5 at 2.9 eV, 8.5 at 4.4 eV and 9.5 at 6.5 eV.", "The mean index rises by 0.6159 from 656 to 486 nm, for an Abbe number of 3.5, which doesn't count, since the crystal absorbs at or near those wavelengths.", "Sunlight (AM1.5G) offers 13.6 mA/cm² above the band gap of 2.04 eV, of which a film 500 nm thick on a mirror, with no reflection at its front, absorbs 9.3 by direct transitions. With only the radiative loss of a perfect absorber with that gap, a film's efficiency would be 14.9%."]}, "run_times": {"this_property": ["HSE06 single point with band energies (20 atoms, 3×3×3 k-mesh, bands at 9 k-points): 63 s on 32 vCPUs (AMD EPYC).", "r²SCAN+rVV10 single point with independent-particle optics (20 atoms, 36 k-points, 322 bands, k·p interpolation between the k-points): 4.0 min on 4 vCPUs (AMD EPYC).", "r²SCAN+rVV10 single point with independent-particle optics (20 atoms, 36 k-points, 1 k-point for the optics, 110 empty bands): 2.5 min on 4 vCPUs (AMD EPYC).", "Together these used 60 vCPU-minutes."]}}